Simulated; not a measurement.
{"formula": "MgS", "space_group": "R3m", "property": "point defect", "of": {"defect": "F on S's site", "site": ["S", "3a", 0, 0, 0.5282]}, "method": {"name": "HSE06 supercell at one k-point, with the atoms held where r²SCAN left them after a search in PBEsol, and corrected for its size", "program": "VASP 6.6.1, with our DFT code for the band gap and the permittivities, and pydefect 0.10.1 for the correction"}, "notes": ["Only the nearest neighbours are listed, so longer bonds may be left out.", "The remaining notes are on the crystal's structure and ground state.", "The gap in r²SCAN is typically 20 to 30% too narrow, by our tests."], "caution": "Some of these results are doubtful; see the notes after them.", "values": {"host_band_gap_eV": 4.53, "stable_charges": [1, 0, -1], "transition_levels": [{"charges": "+1/0", "above_valence_band_eV": 3.73, "below_conduction_band_eV": 0.8}, {"charges": "0/-1", "above_valence_band_eV": 3.91, "below_conduction_band_eV": 0.62}]}, "structure": {"cell": {"a": 4.019, "c": 29.198}, "sites": [["Mg", "3a", 0, 0, 0], ["Mg", "3a", 0, 0, 0.2217], ["Mg", "3a", 0, 0, 0.4442], ["S", "3a", 0, 0, 0.084], ["S", "3a", 0, 0, 0.306], ["S", "3a", 0, 0, 0.5282]], "relaxed_in": "r²SCAN", "starting_structure": "a calculated one from the Alexandria database"}, "ground_state": {"method": "r²SCAN", "program": "our DFT code", "energy_above_hull_meV_per_atom": 26, "magnetic_order": "none"}, "notes_on_the_results": {"notes": ["Charges from +1 to −1 were calculated, in a supercell of 48 atoms whose images lie 10.6 Å apart. There, at one mean-value k-point, away from Γ, VASP relaxed 14 defect structures with PBEsol, and then, with r²SCAN, the best at each charge that the defect held. A relaxation stops, often at its first step in the second functional, once it is predicted to gain under 4 meV more in the first or 8 meV in the second, and that gain is counted. One that runs out of steps may have up to 50 meV left. The size correction (after Kumagai and Oba) uses a static permittivity of 6.2 to 6.5 by axis. Of three sites it is on the one that is lowest at a charge of +1, by 0.03 and 0.07 eV in PBEsol. Its other charges were started only there, and on another site its levels may differ.", "VASP then ran HSE06 on three of the defect's structures and on the perfect cell, with the atoms held. Those are the states that were stable in r²SCAN or might become so, and the hybrid hasn't tested any other charge. The valence-band top is the perfect cell's highest level, moved by r²SCAN's step from its k-point to the true top, and the gap of 4.5 eV is HSE06's by our DFT code.", "As the Fermi level rises through the gap, the defect's charge goes from +1 to 0, then −1. (+1/0) lies 3.73 eV above the valence-band top and 0.80 eV below the conduction-band bottom. (0/−1) lies 3.91 eV above the valence-band top and 0.62 eV below the conduction-band bottom.", "Counting from the valence-band top, the study from r²SCAN's energies, in the same gap, has (+1/0) at 3.70 eV; (0/−1) at 3.98 eV.", "At a charge of +1, it has 3 Mg at 2.13 to 2.16 Å, where S had 4 Mg at 2.45 Å (of which 1 Mg is now 4.08 Å away), and lies 0.5 Å off the site, and one Mg atom has moved 1.1 Å away from the defect's site. At a charge of 0, with one unpaired electron and 38% of the atoms' spin on one Mg and one F, it has 3 Mg at 2.06 to 2.10 Å, where S had 4 Mg at 2.45 Å (of which 1 Mg is now 3.37 Å away), and lies 0.9 Å off the site. At a charge of −1, it has 3 Mg at 2.00 to 2.09 Å, where S had 4 Mg at 2.45 Å (of which 1 Mg is now 3.54 Å away), and lies 1.4 Å off the site.", "The charge 0 is stable by only 0.09 eV, which is within this method's error, so it may not be stable at all. HSE06 often makes so wide a gap too narrow, by a few tenths of an eV or, in the widest, by over 2 eV, so levels may lie further from one edge or both than is given, and one just inside the true gap may be missed.", "The remaining notes are on the crystal's structure and ground state.", "The crystal lies 26 meV per atom above another structure of this formula, a measured one (COD 9008672) in space group Fm-3m."], "on_the_method": {"known_error": "Twenty donors' levels were 0.13 eV from measured ones on average, but the eight deeper than 0.1 eV were 0.3 off and the worst 1.2."}}, "run_times": {"this_property": ["Our DFT code, r²SCAN single point (6 atoms, 100 k-points): 4 s on 4 vCPUs (AMD EPYC).", "Our DFT code, HSE06 single point with band energies (6 atoms, 49 k-points, bands at 1 k-point): 17 s on 16 vCPUs (AMD EPYC).", "Our DFT code, r²SCAN single point with band energies (6 atoms, 147 k-points, bands at 4 k-points): 5 s on 4 vCPUs (AMD EPYC).", "Our DFT code, r²SCAN DFPT Γ-point phonons, permittivity and Born charges with their ground state (6 atoms, 100 k-points, further k-points of its own for the field's response): 11 s on 16 vCPUs (AMD EPYC).", "pydefect, finite-size charge corrections, 14 runs: 2 to 3 s each on 4 vCPUs (AMD EPYC), summing to 29 s.", "Its runs, timed or not, include those on the perfect crystal, and the semilocal search for the defect's structures."]}}